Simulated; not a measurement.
{"subject": "Diffusion of one Mo adatom on Co(0001)", "series": ["Adatoms on Co(0001), in which the adatom changes", "Mo adatoms on metals' close-packed faces, in which the substrate's metal changes"], "substrate": "The cell has Co₆₄ and one adatom, in 10.06 × 10.06 Å at 60°, and is 22.0 Å high. It was cut from the hcp crystal (a = 2.516 Å in RPBE, and r²SCAN+rVV10's c/a of 1.626), with close-packed rows along x, and its lowest 32 atoms are held. In RPBE the slab's moments of over 0.3 μB are all parallel. The clean slab was relaxed in each semilocal method, also from one random shake, which found nothing lower by over 0.02 eV. No other reconstruction was tried, whatever the real face does.", "method": {"RPBE": "Plane-wave PAW in the DFT code, with a cutoff of 420 eV (the middle of a smooth one), 3 × 3 k-points centred on Γ, Gaussian smearing of 0.15 eV extrapolated to zero, and a dipole correction. Spin is collinear, with a free moment. Each site and saddle is converged to 0.03 eV/Å on DFT's own forces, and each saddle's DFT curvature along its path is negative or nearly zero, unless a doubt says otherwise. Forces had an SCF tolerance of 1e-6 eV an atom, which is looser than the default. Each energy had the default, and the program's search for lower electronic states. In a magnetic slab that search keeps the order of the slab's moments.", "r²SCAN+rVV10": "Converged in the same way at its own lattice constant (-2.1%), with a cutoff of 510 eV. Its points began at RPBE's, and it had no search of its own for other sites or paths.", "search": "The learned potential PET-OMat-S v1.0.0, corrected to this case's 13 RPBE points, proposed the structures. From 6 unlike places it found 2 sites and traced 2 paths between sites, and 4 exchanges with one surface atom, of which DFT followed the lowest if it came within about 0.6 eV of the hops. Every energy here is DFT's, but which sites a saddle joins, and the stability of each point in other directions, rest on that corrected potential. An exchange that DFT didn't follow can still end far below the adatom's lowest site.", "left_out": "The energies have no zero-point or thermal part, and no spin–orbit coupling. The cell is neutral, and the surface has no defects but those named."}, "known_errors": ["Against 87 measured barriers on flat faces, mostly of metals, r²SCAN+rVV10's median error is 26% (0.08 eV), more often too high than too low, which misses our mark of 20%. Between cases that share an adatom or a substrate and differ by over 0.1 eV, it has the right order in 169 of 186 pairs, with a mean error of 47% of the mean difference. The measurements have errors too, and those of different laboratories sometimes differ severalfold. On the 67 that all three have, the median errors are 25% in r²SCAN+rVV10, 26% in PBEsol and 19% in RPBE.", "Against 26 measured adsorption energies of metal atoms, nearly all on metals, r²SCAN+rVV10's median error is 26% (0.53 eV; always guessing the measured median gives 15%), and it binds too strongly in 21. That misses our mark of 10%.", "A harder search from other starts, begun on another potential, was made for 24 random cases of this sort. It changed none of 31 barriers by over 0.03 eV, and 2 more had a value in only one of the searches. Rearranged structures are only met by chance, and it met one over 0.1 eV below the usual search's lowest in 1 of those cases. In one its lowest site was 1.6 eV (20%) higher.", "In 15 random cases on flat metals, two more layers with a finer k-mesh and more vacuum changed barriers by a mean of 0.01 eV (2% of their mean size) and at most 0.03 eV, and adsorption energies by a mean of 0.04 eV (1% or less of their mean size) and at most 0.14 eV. In 1 case the larger cell gave no barrier. In one more the two cells' lowest sites were unlike structures, 2.8 eV apart.", "In 11 random cases on flat metals, a wider cell changed barriers by a mean of 0.01 eV (3% of their mean size) and at most 0.07 eV, and adsorption energies by a mean of 0.04 eV (1% of their mean size) and at most 0.11 eV. In one more the two cells' lowest sites were unlike structures, 1.1 eV apart."], "meanings": "An adsorption energy is from the clean slab and the free atom, and is negative where the atom binds. A barrier for hopping is the highest saddle on the lowest route that was found from the adatom's lowest site to a copy of it, less that site's energy. A structure counts as rearranged, and not as a site, if an atom of the slab has left its place, or if the adatom lies over 2 Å below where it would touch the slab from above (by covalent radii).", "energies_eV": {"barrier for hopping, in the easiest direction": {"RPBE": 0.306, "r²SCAN+rVV10": 0.231}, "adsorption energy": {"RPBE": -3.409, "r²SCAN+rVV10": -3.387}}, "rates_per_second": {"about": "At 25, 100, 250 and 400 °C, for crossing one copy of that saddle from the site that its barrier counts from, by transition-state theory with no tunnelling or recrossing. Every method takes RPBE's prefactors, which treat the adatom alone, on a held slab, as a quantum harmonic oscillator. The prefactors haven't been checked against measurements, and an error of 0.1 eV in a barrier changes a rate 49-fold at 25 °C and 5.6-fold at 400 °C.", "hopping, in the easiest direction": {"prefactor": "3.2e12, 3.1e12, 3.1e12, 3.1e12 (from vibrations of 3.1, 3.1 and 6.3 THz at the site, and 3.4 and 5.8 THz across the saddle)", "RPBE": "2.1e7, 2.3e8, 3.5e9, 1.6e10", "r²SCAN+rVV10": "3.9e8, 2.4e9, 1.9e10, 5.8e10"}}, "routes_in_RPBE": {"barrier for hopping, in the easiest direction": "Routes of this height span the whole plane. On the corrected potential one of them has 2 moves, of 1.5 and 1.5 Å, and advances by (1.3, 2.2) Å."}, "sites_and_saddles_in_RPBE": {"lowest site": {"place": "an hcp hollow (above an atom of the second layer)", "nearest_neighbours_A": "3 Co at 2.23", "height_over_the_clean_slab's_outermost_atom_A": 1.64, "most_displaced_atom_of_the_slab": "Co, by 0.10 Å", "adatom's_Bader_charge_e": 0.37, "adatom's_Hirshfeld_moment_muB_along_the_top_layer's": -0.95, "change_in_the_work_function_eV": -0.78, "atoms_around_the_adatom_A": "Mo 0.00 0.00 0.00; Co 0.00 1.54 -1.60; Co 1.34 -0.77 -1.60; Co -1.34 -0.77 -1.60; Co 2.50 1.44 -1.61; Co -2.50 1.44 -1.61; Co 0.00 -2.89 -1.61; Co 0.00 0.00 -3.61; Co 1.26 3.63 -1.64; Co -1.26 3.63 -1.64; Co 3.78 -0.73 -1.64; Co 2.52 -2.91 -1.64; Co -3.78 -0.73 -1.64; Co -2.52 -2.91 -1.64"}, "saddle of the hop": {"energy_over_the_lowest_site_eV": 0.306, "place": "0.3 Å from a bridge", "nearest_neighbours_A": "1 Co at 2.19, 1 Co at 2.20, 1 Co at 2.41", "height_over_the_clean_slab's_outermost_atom_A": 1.68, "most_displaced_atom_of_the_slab": "Co, by 0.13 Å", "adatom's_Bader_charge_e": 0.35, "adatom's_Hirshfeld_moment_muB_along_the_top_layer's": -1.11, "change_in_the_work_function_eV": -0.78, "adatom's_rough_share_of_the_motion_along_the_path": 0.81, "atoms_around_the_adatom_A": "Mo 0.00 0.00 0.00; Co -0.97 1.04 -1.67; Co 0.41 -1.36 -1.67; Co 1.59 0.92 -1.57; Co -2.13 -1.23 -1.62; Co 0.35 3.11 -1.65; Co 2.87 -1.25 -1.65; Co -0.91 -0.53 -3.64; Co -3.43 0.93 -1.68; Co -0.91 -3.44 -1.68; Co 0.35 1.65 -3.65; Co 1.61 -0.53 -3.65; Co -2.17 3.11 -1.69; Co 1.61 -3.44 -1.69"}, "other site 1": {"energy_over_the_lowest_site_eV": 0.278, "place": "an fcc hollow (above no atom of the second layer)", "nearest_neighbours_A": "3 Co at 2.24", "height_over_the_clean_slab's_outermost_atom_A": 1.7, "most_displaced_atom_of_the_slab": "Co, by 0.09 Å", "adatom's_Bader_charge_e": 0.36, "adatom's_Hirshfeld_moment_muB_along_the_top_layer's": -1.09, "change_in_the_work_function_eV": -0.79, "atoms_around_the_adatom_A": "Mo 0.00 0.00 0.00; Co -1.32 0.76 -1.64; Co 0.00 -1.52 -1.64; Co 1.32 0.76 -1.64; Co -2.50 -1.45 -1.67; Co 2.51 -1.45 -1.67; Co 0.00 2.90 -1.67; Co -1.26 -0.73 -3.67; Co 1.26 -0.73 -3.67; Co 0.00 1.45 -3.67; Co -3.77 0.73 -1.71; Co -1.26 -3.62 -1.71; Co 1.26 -3.62 -1.71; Co -2.51 2.90 -1.71"}}, "clean_surface": {"work_function_eV": {"RPBE": 4.75, "r²SCAN+rVV10": 5.11}, "top_layer's_d_band_centre_from_the_Fermi_level_eV": {"RPBE": {"Co": -1.36}}, "largest_Hirshfeld_moment_of_an_atom_muB": {"RPBE": 1.77, "r²SCAN+rVV10": 1.87}}, "free_atom": {"moment_muB": {"RPBE": 6.0, "r²SCAN+rVV10": 6.0}}, "run_times": ["r²SCAN+rVV10 relaxation of a bulk metal in the DFT code (2 atoms): 14 s on 8 vCPUs (AMD EPYC).", "r²SCAN+rVV10 relaxation of a clean slab (64 atoms): 1,000 s on 16 vCPUs (AMD EPYC).", "RPBE relaxation of a bulk metal in the DFT code (2 atoms): 13 s on 8 vCPUs (AMD EPYC).", "RPBE relaxation of a clean slab, 2 runs (64 atoms): 28 to 134 s each on 16 vCPUs (AMD EPYC).", "search for sites and paths on the learned potential PET-OMat-S v1.0.0 (65 atoms): 100 s on 8 vCPUs (Intel Xeon).", "RPBE single points that steer the search in the DFT code, 3 runs (65 atoms): 91 to 171 s each on 16 vCPUs (AMD EPYC).", "search for sites and paths on the learned potential PET-OMat-S v1.0.0, corrected to the DFT points so far, 5 runs (65 atoms): 55 to 211 s each on 8 vCPUs (AMD EPYC).", "RPBE points that settle a minimum, and its search for lower states, in the DFT code, 2 runs (65 atoms): 207 to 240 s each on 16 vCPUs (AMD EPYC).", "RPBE points that settle a saddle, and its search for lower states, in the DFT code (65 atoms): 300 s on 16 vCPUs (AMD EPYC).", "RPBE single point of a clean slab, with the search for lower states, in the DFT code (64 atoms): 142 s on 16 vCPUs (AMD EPYC).", "RPBE states of a free atom in the DFT code (1 atoms): 9 s on 8 vCPUs (AMD EPYC).", "RPBE single points for the adatom's vibrations in the DFT code, 2 runs (65 atoms): 217 to 263 s each on 16 vCPUs (AMD EPYC).", "r²SCAN+rVV10 single point of a clean slab, with the search for lower states, in the DFT code (64 atoms): 250 s on 16 vCPUs (AMD EPYC).", "r²SCAN+rVV10 states of a free atom in the DFT code (1 atoms): 32 s on 8 vCPUs (AMD EPYC).", "r²SCAN+rVV10 points that settle a minimum, and its search for lower states, in the DFT code, 2 runs (65 atoms): 448 to 483 s each on 16 vCPUs (AMD EPYC).", "r²SCAN+rVV10 points that settle a saddle, and its search for lower states, in the DFT code (65 atoms): 679 s on 16 vCPUs (AMD EPYC)."]}